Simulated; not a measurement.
{"property": "core-level binding energies and their shifts (XPS)", "surface": "bare RuAl(110)", "species": "SiH4 (silane), after a reaction on the surface. It is split into SiH2 (bonded to the surface's Ru) and 2 × H (bonded to the surface's Ru). Within the adsorbate 2 Si–H bonds opened.", "structure_from": "r²SCAN+rVV10 in our DFT code relaxed it, after a search with a learned potential. That search was for the whole adsorbate and met this product on the way, so other products may lie lower, and the barrier to it wasn't calculated. In that functional it lies at -3.26 eV from the clean slab and the free adsorbate.", "series": ["Core levels of the products of the adsorption of the hydrides of Si, P, S and Cl on bare RuAl(110), changing the element", "Core levels of the products of the adsorption of the chlorosilanes on bare RuAl(110), changing the number of Cl", "Core levels of the products of the adsorption of the methylsilanes on bare RuAl(110), changing the number of methyl groups", "Core levels of the products of the adsorption of the dimethylaminosilanes on bare RuAl(110), changing the number of amino groups", "Core levels of the products of the adsorption of SiHx on bare RuAl(110), changing the number of H", "Core levels of the products of the adsorption of the compounds SiX4 on bare RuAl(110), changing the ligands", "Core levels of the products of the adsorption of the compounds MH4 on bare RuAl(110), changing the central atom M", "Core levels of the products of the adsorption of SiH4 on bare silicides and aluminides, changing the compound"], "slab": "The slab was cut from the bulk crystal, with 4 atomic layers. The lowest 2 are held at the bulk's places. Here its cell has 32 Ru, 32 Al, Si and 4 H in all, on 1.00 nm², which makes 1.00 of the added species per nm².", "definition": "A binding energy is the energy that takes one electron out of that atom's core shell, with the other electrons relaxed and the nuclei held, as in the main line of an X-ray photoelectron spectrum (XPS). It counts from the Fermi level. For a shift from a gas, the clean face's work function is added. A shift is this line less the other, so that a positive one is a higher binding energy. Its initial-state part is the change in the depth of the shell's Kohn–Sham level without a hole, and its final-state part is the rest, which is negative where the hole is better screened. Satellites, multiplets and vibrations are left out.", "method": "Plane-wave PAW DFT in VASP 6.6.1, in r²SCAN, RPBE and PBEsol, all on that one structure, with a cutoff of 450 eV, real-space projectors, Gaussian smearing of 0.15 eV, a Γ-centred 3×3 mesh, and the Coulomb kernel cut off across the vacuum. The PAW files are Ru, Al_GW, Si_GW and H. Each energy is the difference of two self-consistent total energies, with and without the hole (ΔSCF). The hole is spherical and has no spin, and the rest of the core is frozen. The runs have no spin. The electron goes to the Fermi level. Our own classical correction, for a charge and its mirror image with the calculated dipole, takes out the repulsion of the hole's periodic images. Charges are Bader's, from critic2, and count the hole's own. They're only a rough guide to a shift, since a hole makes its atom's basin swell, and the border between two atoms of one element moves easily. So a species' gain of Bader electrons overstates what the hole draws from the slab, most of all where its atom is bonded to the surface. A bond here is a distance within about 0.4 Å of the sum of two covalent radii. For H that is 0.3 Å, so a line's fragment may be named without an H that bridges to the surface.", "scale": "The calculation gives only differences, so each functional is made to match one measured line of each element, which no shift depends on: Si 2p3/2 at 107.1 eV in SiH4 gas (our estimate from the 107.3 eV that Ozaki et al., 2016 give for Si 2p, which we take for the doublet's centre); Ru 3d5/2 at 280 eV from the Fermi level in ruthenium (as given by the X-Ray Data Booklet); Al 2p3/2 at 72.7 eV from the Fermi level in aluminium (as given by Preobrajenski et al., 2021).", "known_errors": "Our lab check was on faces of metals, clean and with atoms or small molecules. r²SCAN missed 19 measured shifts of the substrate's own top atoms by 0.07 eV on average, or 20% of their mean size (RPBE by 0.06 eV and PBEsol by 0.06 eV), and by 0.1 at most, and had the right sign in 15 of the 15 of 0.2 eV or more. It missed 34 binding energies by 0.20 eV on average, or 0.05% (RPBE by 0.26 eV and PBEsol by 0.27 eV), and by 0.7 at most. In a change of those from one species or surface to another it missed by 0.29 eV, or 23% of the changes' mean size. That met our own marks. It had no case like this one, with such a species on this sort of substrate, so these values' errors may be larger. The scale of Ru and Al is set in a metallic crystal, and carries over to other materials less well. On such scales r²SCAN's binding energies of gases were off from measurements by -0.1 to +0.1 eV for Sn, -1.2 to -0.3 eV for Ti, -1.1 to -0.3 eV for Cr, +0.3 to +0.4 eV for Fe and +0.2 to +0.9 eV for Co (at most 0.3%), and no other element was tested. A distance between such a line and another element's has that error too, and shifts between like compounds should be surer. On the molecules by which we chose the PAW files, r²SCAN's shifts differed on average from those of all-electron PySCF, whose whole core relaxes, by 0.18 eV for Si (7%; 6 molecules; 0.11 eV in the final-state part alone), 0.34 eV for Ru (5%; 3 molecules; 0.07 eV in the final-state part alone) and 0.15 eV for Al (6%; 6 molecules; 0.09 eV in the final-state part alone). In tests on Al, Cu or Ru, a line moved by 0.02 eV on average and 0.07 at most with the holes twice as far apart, at the same coverage (6 holes, in PBEsol); by 0.01 eV on average and 0.02 at most with a finer k-mesh (6 holes, in PBEsol); by 0.04 eV on average and 0.14 at most with a cutoff of 600 eV and exact projectors (6 holes, in r²SCAN). At the top of a tall species the holes' distance moved one by 0.11 eV. No thicker slab of a metal was tested. No shift of a surface species from a free molecule was checked against measurements, and such a one also has the error of the face's vacuum level. The lines are for this coverage, and include the field of the species in the other cells. In three PBEsol tests outside metals, a quarter of the coverage moved a line by 0.14 to 0.37 eV, or 14 to 27% of the species' change to the vacuum level. A line also depends on its structure: bonds 0.02 Å shorter moved one molecule's Hf 4f by 0.22 eV.", "substrate": {"about": "Its own lines are of a hole in a supercell of 128 atoms of the bulk crystal, at the slab's calculated lattice. The scales' crystals have lattices of their own, so even a pure metal's line can differ a little from the one that sets its scale.", "binding_energy_eV": {"Ru 3d5/2": {"r²SCAN": 278.67, "RPBE": 278.71, "PBEsol": 278.68}, "Al 2p3/2": {"r²SCAN": 71.62, "RPBE": 71.71, "PBEsol": 71.67}}, "clean_face's_work_function_eV": {"r²SCAN": 4.75, "RPBE": 4.58, "PBEsol": 4.8}, "work_function_with_the_species_in_r²SCAN_eV": 4.95}, "lines": [{"line": "Si 2p3/2", "atom": "Si1", "which_is": "Si in SiH2, bonded to 2 H, and to 2 Ru of the surface", "atoms_like_it_with_itself": 1, "bond_lengths_ang": {"H": [1.5, 1.5], "surface Ru": [2.39, 2.4]}, "height_over_the_clean_face's_outermost_heavy_atom_ang": 2.0, "binding_energy_eV": {"r²SCAN": 98.72, "RPBE": 98.82, "PBEsol": 98.86}, "shifts": [{"from": "free SiH4's Si bonded to 4 H", "eV": {"r²SCAN": -3.63, "RPBE": -3.7, "PBEsol": -3.44}, "initial-state_part_in_r²SCAN_eV": 0.15, "final-state_part_in_r²SCAN_eV": -3.78}], "in_r²SCAN": {"bader_charge_without_and_with_the_hole_e": [1.61, 0.54], "species'_gain_of_bader_electrons_with_the_hole": 1.46, "correction_for_the_hole's_images_already_included_eV": -0.01}}, {"line": "Ru 3d5/2", "atom": "Ru2", "which_is": "surface Ru bonded to H, 6 Al and 4 Ru, and to Si of the species", "atoms_like_it_with_itself": 2, "bond_lengths_ang": {"H": [1.77], "Al": [2.59, 2.59, 2.59, 2.59, 2.65, 2.66], "Ru": [2.94, 3.04, 3.04, 3.05], "species Si": [2.4]}, "height_over_the_clean_face's_outermost_heavy_atom_ang": 0.1, "binding_energy_eV": {"r²SCAN": 278.93, "RPBE": 278.96, "PBEsol": 278.91}, "shifts": [{"from": "the substrate's own line", "eV": {"r²SCAN": 0.27, "RPBE": 0.25, "PBEsol": 0.22}, "initial-state_part_in_r²SCAN_eV": 0.2, "final-state_part_in_r²SCAN_eV": 0.07}], "in_r²SCAN": {"bader_charge_without_and_with_the_hole_e": [-1.77, -1.64], "correction_for_the_hole's_images_already_included_eV": 0.0}}, {"line": "Ru 3d5/2", "atom": "Ru3", "which_is": "surface Ru bonded to H, 6 Al and 4 Ru", "atoms_like_it_with_itself": 2, "bond_lengths_ang": {"H": [1.86], "Al": [2.56, 2.57, 2.59, 2.6, 2.6, 2.61], "Ru": [2.94, 3.0, 3.01, 3.01]}, "height_over_the_clean_face's_outermost_heavy_atom_ang": 0.0, "binding_energy_eV": {"r²SCAN": 278.66, "RPBE": 278.69, "PBEsol": 278.66}, "shifts": [{"from": "the substrate's own line", "eV": {"r²SCAN": -0.01, "RPBE": -0.02, "PBEsol": -0.02}, "initial-state_part_in_r²SCAN_eV": 0.12, "final-state_part_in_r²SCAN_eV": -0.13}], "in_r²SCAN": {"bader_charge_without_and_with_the_hole_e": [-1.64, -1.5], "correction_for_the_hole's_images_already_included_eV": 0.0}}], "agreement_of_the_functionals": {"shifts_whose_sign_they_agree_on": 2, "shifts_whose_sign_they_disagree_on": 0, "other_shifts_within_0.1_eV_of_zero_in_one_or_more": 1, "their_mean_span": "0.11 eV, or 8% of the shifts' mean size"}, "clean_face's_top_atoms'_binding_energies_in_r²SCAN_eV": ["Ru bonded to 6 Al and 4 Ru, 0.0 Å deep: 278.53", "Ru bonded to 8 Al and 6 Ru, 2.1 Å deep: 278.81"], "structure": {"about": "In Å, with z along the outward normal. The atoms with lines are numbered, and the rest of the species and the slab's nearest atoms follow.", "cell_ang": [[11.907, 0.0, 0.0], [-5.954, 8.42, 0.0], [0.0, 0.0, 20.0]], "atoms": ["Si1 0.00 0.00 0.00", "Ru2 1.52 0.05 -1.85", "Ru3 4.46 0.05 -1.91", "H -0.02 -1.18 0.92", "H 0.02 1.16 0.96", "H 2.95 -0.31 -0.87", "Ru -1.52 0.05 -1.85", "Al 5.96 2.13 -1.97", "Al 5.95 -2.04 -1.95", "Al 0.00 -2.05 -1.97", "Al 2.98 -2.09 -1.96", "Al 0.00 2.14 -1.97", "Al 2.98 2.18 -1.97", "Al 3.00 0.05 -4.06", "Al 5.96 0.05 -4.05", "Al 0.00 0.05 -4.03", "Ru 7.46 0.05 -1.91", "Ru 4.47 2.16 -4.06", "Ru 4.47 -2.06 -4.05", "Ru 1.49 -2.05 -4.05", "Ru 1.49 2.15 -4.05", "H -2.95 -0.30 -0.87"]}, "run_times": ["the ground state of a slab in VASP, in PBEsol and then RPBE and then r²SCAN (69 atoms): 790 s on 16 vCPUs (AMD EPYC).", "a core hole of a slab in VASP, in PBEsol and then RPBE and then r²SCAN, 3 runs (69 atoms): 586 to 926 s each on 16 vCPUs (AMD EPYC, Intel Xeon)."]}